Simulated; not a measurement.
{"material": "amorphous Ti₅₃Ga₃₀Si₁₇ oxide", "family": "optical oxide films and glasses", "design": {"base": "Ti", "second": "Si", "second_percent": 17, "third": "Ga", "third_percent": 30, "fourth": null, "fourth_percent": 0}, "nominal_atomic_percent": {"Ga": 10.53, "O": 64.91, "Si": 5.96, "Ti": 18.6}, "method": "One cell of this glass, which learned potentials quenched from the melt and DFT then relaxed. One cell's values scatter about the glass's. Springs kept the hot anions from pairing. So fast a quench leaves more disorder than a real glass has, and the composition may really crystallise or unmix. VASP then calculated the cells in r²SCAN+rVV10 at one k-point, without spin. A learned potential proposes how the ions follow a strain or a field, and directions in which it slides are pinned. That can leave one cell's modulus a fifth too high. The moduli are Voigt's averages, an upper bound. Neighbours are counted within 1.32 times the cation's usual distance to its three nearest anions, and their means are over the cations. The mean bond length averages each kind of bond's median. The formation energy is from the elements' crystals and molecules, with no correction. The electrons' responses are plain r²SCAN's. The spectrum is of independent electrons on a finer mesh, with the empty bands raised by HSE06's shift. Tauc's line is fitted where α is 30,000 to 200,000 per cm, and no gap is given where it ends well below the cells' lowest transitions. The index is at 633 nm, from ε∞ in a finite field, with that spectrum's dispersion.", "check_against_measurements": {"summary": "Against measurements on dense films and bulk glasses of oxides and oxynitrides, this method's mean error, and its root-mean-square error in a change, were: density 1% low and 5% (45 cases); Young's modulus 18% low and 21% (29 cases); index 1% high and 3% (34 cases); dielectric constant κ 3% low and 37% (76 cases); Tauc gap 13% low and 23% (31 cases, and 1 with no value). Over amorphous materials of all sorts, they were 1% high and 2% for 50 bond lengths, and 1% high and 13% for 53 coordination numbers. No formation energy or thermal conductivity was compared.", "properties": {"density": {"bar": "met", "least_change_taken_as_resolved": "12%"}, "Young's modulus": {"bar": "missed, with an error in a change of 21% (23% among films), against a bar of 11% and 64% for predicting no change", "least_change_taken_as_resolved": "26%"}, "refractive index": {"bar": "missed, with an error in a change of 4.1% among films, against a bar of 3.5% and 19% for predicting no change", "least_change_taken_as_resolved": "7%"}, "dielectric constant κ": {"bar": "missed, with an error in a change of 37% (45% among films), against a bar of 15% and 90% for predicting no change", "least_change_taken_as_resolved": "57%"}, "Tauc gap": {"bar": "missed, with an error in a change of 23%, against a bar of 9% and 39% for predicting no change", "least_change_taken_as_resolved": "26%"}, "mean bond length": {"bar": "missed, with an error in a change of 2.7% among films, against a bar of 2% and 22% for predicting no change", "least_change_taken_as_resolved": "4%"}, "mean coordination number": {"bar": "missed, with an error in a change of 13% (15% among films), against a bar of 10% and 69% for predicting no change", "least_change_taken_as_resolved": "17%"}}}, "atoms_in_the_cell": {"Ga": 10, "O": 65, "Si": 6, "Ti": 19}, "density_g_per_cm3": 3.897, "youngs_modulus_gpa": 109.126, "mean_coordination": 4.943, "mean_bond_length_angstrom": 1.888, "formation_energy_ev_per_atom": -2.889, "bulk_modulus_gpa": 99.159, "shear_modulus_gpa": 41.443, "failures": [], "structure_from_the_learned_potential": {"cubic_cell_side_angstrom": 10.635, "positions_angstrom": {"Ga": [[7.673, 10.219, 10.302], [9.314, 4.764, 1.849], [0.204, 9.931, 9.208], [0.303, 8.918, 1.385], [6.806, 3.037, 0.675], [3.501, 9.791, 4.435], [5.844, 5.838, 9.47], [3.491, 6.268, 5.12], [1.972, 8.335, 6.952], [3.794, 0.167, 7.457]], "O": [[2.327, 6.622, 6.527], [0.32, 0.178, 1.512], [0.575, 9.346, 7.532], [4.44, 0.063, 5.747], [2.168, 3.729, 8.995], [10.269, 10.099, 3.896], [3.872, 3.855, 1.91], [9.16, 2.832, 5.686], [4.758, 0.824, 8.83], [8.027, 8.378, 10.389], [3.666, 9.19, 10.278], [4.317, 9.085, 2.115], [10.597, 1.855, 7.823], [9.475, 0.305, 9.962], [5.811, 2.235, 1.95], [6.812, 3.62, 7.703], [5.536, 7.609, 9.259], [9.201, 7.455, 7.999], [5.777, 5.53, 2.918], [0.242, 2.726, 10.418], [9.195, 0.024, 6.494], [6.011, 10.259, 0.667], [2.795, 5.748, 3.488], [8.595, 3.266, 1.014], [6.924, 2.114, 9.792], [1.923, 9.399, 5.461], [1.726, 5.063, 0.722], [9.586, 7.986, 2.216], [4.122, 6.429, 1.145], [9.728, 5.661, 0.246], [3.018, 6.87, 9.095], [7.807, 7.062, 4.386], [3.305, 4.391, 6.327], [5.268, 5.871, 5.55], [0.071, 8.395, 10.242], [5.914, 4.734, 0.399], [7.663, 5.648, 9.11], [3.582, 8.957, 7.759], [3.709, 0.845, 1.007], [1.893, 2.554, 2.604], [6.294, 3.605, 5.046], [1.772, 8.105, 2.017], [2.484, 1.492, 7.326], [3.74, 2.429, 4.462], [0.976, 3.657, 6.208], [5.045, 0.568, 3.474], [4.81, 2.417, 6.749], [7.41, 9.543, 3.269], [2.555, 0.21, 3.24], [0.187, 4.731, 2.838], [9.82, 8.221, 5.421], [7.832, 5.607, 6.433], [0.852, 5.782, 8.686], [6.771, 0.969, 6.427], [9.863, 2.07, 2.895], [3.818, 7.952, 4.275], [7.266, 8.861, 6.463], [8.106, 0.693, 1.271], [7.281, 10.57, 8.497], [4.675, 5.037, 8.289], [7.307, 1.474, 3.964], [1.646, 0.366, 9.603], [8.194, 4.502, 3.378], [9.494, 4.127, 7.913], [0.985, 1.249, 5.129]], "Si": [[10.239, 3.097, 6.85], [4.024, 8.117, 9.146], [4.4, 10.024, 0.796], [7.996, 4.728, 7.801], [4.872, 5.103, 1.645], [7.693, 10.346, 6.927]], "Ti": [[3.875, 1.924, 2.461], [6.794, 5.485, 4.397], [1.889, 4.471, 2.429], [8.909, 8.586, 3.701], [6.202, 1.676, 8.246], [8.591, 2.758, 3.994], [2.603, 5.383, 8.073], [3.347, 7.544, 2.44], [0.163, 10.216, 5.668], [5.555, 1.66, 5.04], [9.74, 1.515, 0.833], [0.613, 4.646, 10.05], [9.177, 7.225, 9.796], [5.245, 4.224, 6.617], [8.449, 7.471, 6.333], [0.933, 0.99, 3.239], [2.547, 2.657, 5.907], [1.386, 1.975, 8.955], [6.692, 0.348, 2.492]]}}, "structure_relaxed_by_dft": {"cubic_cell_side_angstrom": 10.625, "positions_angstrom": {"Ga": [[7.64, 10.252, 10.283], [9.3, 4.769, 1.863], [0.194, 9.938, 9.188], [0.312, 8.919, 1.384], [6.793, 3.002, 0.656], [3.535, 9.797, 4.398], [5.834, 5.852, 9.476], [3.51, 6.271, 5.109], [1.965, 8.327, 6.916], [3.781, 0.18, 7.456]], "O": [[2.344, 6.606, 6.52], [0.32, 0.189, 1.5], [0.587, 9.366, 7.509], [4.436, 0.083, 5.747], [2.175, 3.724, 8.985], [10.251, 10.096, 3.882], [3.86, 3.855, 1.896], [9.132, 2.809, 5.707], [4.759, 0.821, 8.839], [8.011, 8.4, 10.406], [3.647, 9.171, 10.275], [4.306, 9.107, 2.124], [10.59, 1.851, 7.838], [9.448, 0.331, 9.948], [5.799, 2.225, 1.96], [6.806, 3.615, 7.739], [5.526, 7.62, 9.22], [9.174, 7.505, 8.003], [5.777, 5.496, 2.931], [0.249, 2.722, 10.421], [9.192, 0.005, 6.483], [5.99, 10.256, 0.665], [2.817, 5.751, 3.471], [8.59, 3.261, 0.998], [6.972, 2.004, 9.797], [1.922, 9.399, 5.419], [1.716, 5.061, 0.719], [9.579, 7.965, 2.202], [4.152, 6.432, 1.138], [9.705, 5.661, 0.252], [2.996, 6.86, 9.092], [7.815, 7.032, 4.365], [3.301, 4.357, 6.337], [5.272, 5.85, 5.566], [0.069, 8.395, 10.226], [5.916, 4.704, 0.395], [7.662, 5.673, 9.107], [3.561, 8.957, 7.752], [3.687, 0.866, 0.991], [1.877, 2.568, 2.587], [6.283, 3.579, 5.073], [1.776, 8.103, 2.035], [2.473, 1.504, 7.313], [3.745, 2.448, 4.46], [0.957, 3.665, 6.205], [5.036, 0.57, 3.485], [4.826, 2.395, 6.769], [7.406, 9.515, 3.287], [2.567, 0.249, 3.227], [0.188, 4.769, 2.862], [9.845, 8.182, 5.4], [7.845, 5.587, 6.425], [0.835, 5.759, 8.663], [6.778, 0.968, 6.414], [9.863, 2.082, 2.883], [3.844, 7.948, 4.268], [7.266, 8.839, 6.378], [8.098, 0.686, 1.309], [7.25, 10.502, 8.459], [4.665, 5.035, 8.292], [7.298, 1.462, 3.952], [1.661, 0.364, 9.601], [8.183, 4.461, 3.39], [9.483, 4.121, 7.932], [0.978, 1.259, 5.11]], "Si": [[10.218, 3.09, 6.86], [4.003, 8.109, 9.13], [4.372, 10.033, 0.786], [7.988, 4.729, 7.814], [4.88, 5.089, 1.645], [7.684, 10.313, 6.896]], "Ti": [[3.864, 1.935, 2.456], [6.807, 5.472, 4.41], [1.882, 4.477, 2.43], [8.911, 8.568, 3.695], [6.199, 1.656, 8.23], [8.595, 2.727, 4.0], [2.605, 5.368, 8.065], [3.364, 7.544, 2.433], [0.173, 10.211, 5.65], [5.567, 1.679, 5.039], [9.707, 1.534, 0.82], [0.586, 4.654, 10.043], [9.15, 7.244, 9.806], [5.23, 4.206, 6.637], [8.468, 7.455, 6.325], [0.933, 0.999, 3.21], [2.514, 2.642, 5.881], [1.39, 1.979, 8.973], [6.672, 0.317, 2.498]]}}, "run_times": ["melt and quench on the learned potential PET-MAD-S 1.6, 6 runs (97 to 102 atoms): 7,853 to 9,156 s each on 4 vCPUs (AMD EPYC).", "r²SCAN+rVV10 relaxation in VASP, 6 runs (97 to 102 atoms): 1,297 to 14,133 s each on 16 vCPUs (AMD EPYC, Intel Xeon).", "r²SCAN response to a field in VASP, 4 runs (97 atoms): 868 to 3,243 s each on 16 vCPUs (AMD EPYC, Intel Xeon).", "r²SCAN+rVV10 force constants in VASP, 4 runs (97 atoms): 942 to 3,166 s each on 16 vCPUs (AMD EPYC, Intel Xeon).", "r²SCAN+rVV10 elastic constants in VASP, 6 runs (97 to 102 atoms): 1,607 to 4,580 s each on 16 vCPUs (AMD EPYC, Intel Xeon).", "HSE06 levels in VASP, 4 runs (97 atoms): 198 to 280 s each on 16 vCPUs (AMD EPYC, Intel Xeon).", "r²SCAN optical spectrum in VASP, 4 runs (97 atoms): 599 to 902 s each on 16 vCPUs (AMD EPYC)."]}